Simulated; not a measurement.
{"formula": "La3GaSi2", "space_group": "Pnma", "property": "magnetic ordering temperature, exchange couplings and magnons", "method": {"name": "r²SCAN linear response, with a classical Monte Carlo", "program": "The DFT code and UppASD 6.0.2"}, "notes": ["The spins are turned slightly, with all the electrons free to relax, and the energy is mapped on E = −Σ J e·e over pairs of unit vectors, so a positive J favours parallel spins.", "The Curie–Weiss temperature is much rougher than an ordering temperature, and can have the wrong sign where couplings compete.", "A coupling's neighbours are the number of such pairs that an atom of its first site has, on average.", "An element's sites are numbered as they come in the structure.", "The remaining notes are on the crystal's structure and ground state.", "r²SCAN can give a metal moments that are too large, or that the real one lacks, and can choose the wrong order."], "caution": "Some of these results are doubtful; see the notes after them.", "structure": {"cell": {"a": 12.257, "b": 4.276, "c": 12.313}, "sites": [["La", "4c", 0.0625, 0.25, 0.1165], ["La", "4c", 0.1902, 0.25, 0.7997], ["La", "4c", 0.3813, 0.25, 0.0616], ["Ga", "4c", 0.1395, 0.25, 0.3621], ["Si", "4c", 0.302, 0.25, 0.4887], ["Si", "4c", 0.4637, 0.25, 0.819]], "relaxed_in": "r²SCAN", "starting_structure": "a calculated one from the Alexandria database"}, "values": {"neel_temperature_K": 123, "mean_field_temperature_K": 233, "curie_weiss_temperature_K": 189, "model_keeps_the_order": true, "magnon_bandwidth_meV": 349, "mean_spins_with_what_they_induce_μB": {"La1": 0.57, "La2": 0.45}, "chief_couplings": [{"pair": "La1–La1", "distance_Å": 3.89, "neighbours": 2, "spins": "parallel", "J_meV": 17.0}, {"pair": "La1–La1", "distance_Å": 4.28, "neighbours": 2, "spins": "parallel", "J_meV": 6.5}, {"pair": "La1–La2", "distance_Å": 3.9, "neighbours": 2, "spins": "parallel", "J_meV": 10.3}, {"pair": "La1–La2", "distance_Å": 4.2, "neighbours": 1, "spins": "parallel", "J_meV": 4.2}, {"pair": "La1–La2", "distance_Å": 4.34, "neighbours": 2, "spins": "opposed", "J_meV": 0.5}, {"pair": "La1–La2", "distance_Å": 6.0, "neighbours": 2, "spins": "parallel", "J_meV": -1.3}, {"pair": "La1–La2", "distance_Å": 6.86, "neighbours": 1, "spins": "opposed", "J_meV": 1.0}, {"pair": "La2–La2", "distance_Å": 4.28, "neighbours": 2, "spins": "parallel", "J_meV": 4.7}]}, "ground_state": {"method": "r²SCAN", "program": "dft", "energy_above_hull_meV_per_atom": 59, "magnetic_order": "antiferromagnetic"}, "notes_on_the_results": {"notes": ["No d or f shell in it has a moment of over 0.25 μB, so the model takes the atoms with the largest moments for its spins. Such moments needn't act as rigid spins, so its temperatures may be far off.", "In this calculation it is a metal. The moment on La3 (0.12 μB) counts as induced, and not as a spin. Induced moments are by Hirshfeld's partitioning.", "All of one atom's couplings add up to: La1 +71.8, La2 +35.2 meV. In such a sum each counts as positive where it favours this order. The model fades them out between 12 and 24 Å, and each sum is of the faded ones, though the chief couplings are given whole. In the model, parallel spins lie 4.2 meV per spin above this order, with the structure held.", "In the model this order is stable against every small turn, so no spiral, canting or other order lies lower.", "Moments this small change their size as they turn, which the model leaves out, so the temperatures may be wrong by a factor of two or more.", "The magnons are from linear spin-wave theory without anisotropy, and long waves travel at 27 km/s in the fastest direction. The long waves' speed in the slowest direction couldn't be settled. But the long waves depend too much on distant couplings for that to be given as a value. The higher magnons would be broadened by the electrons' spin flips. The model holds these small moments at a fixed size, so its magnons may be far off.", "The response is on a k-mesh of 162 points, with a smearing of 0.1 eV.", "A metal's distant couplings converge slowly. In our test on 142 metals of up to 16 atoms, by the force theorem, a k-mesh 1.5 times as fine, with the couplings faded out by 36 Å, changed the mean-field temperature by a median 1%. It changed those stiffnesses and magnon speeds that we would give as values by a median 3%, and one in ten by over 14%, and it reversed the order's stability against small turns in 9 of the metals."]}, "run_times": {"this_property": ["r²SCAN single point (24 atoms, 32 k-points, spin-polarised, light settings): 26 s on 16 vCPUs (Intel Xeon).", "r²SCAN single point with exchange couplings (24 atoms, 162 k-points, spin-polarised): 17 min on 60 vCPUs (Intel Xeon).", "UppASD, classical Heisenberg Monte Carlo temperature scan with the model's ground state and spin waves (8 spins and 2,836 couplings per cell, supercells of some thousands of spins): 7.2 min on 2 vCPUs (AMD EPYC).", "Together these used 17 vCPU-hours."]}}